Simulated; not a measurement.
{"property": "adsorption energy", "adsorbate": "EtSH", "adsorbate_name": "ethanethiol", "adsorbate_formula": "C2H6S", "surface": "bare β-Ga₂O₃(010)", "series": ["Adsorption of ethyl compounds, EtX, on bare β-Ga₂O₃(010), changing the head group X", "Adsorption of EtSH on bare oxides, changing the oxide", "Adsorption of EtSH on β-Ga₂O₃(010), changing how the surface is ended"], "definition": "The energy of the slab with one adsorbate, less those of the relaxed clean slab and the free adsorbate, so that a negative one means binding. It has no zero-point, thermal or spin–orbit term.", "method": "Plane-wave PAW DFT, with a dipole correction and Gaussian smearing of 0.01 eV, extrapolated to none. r²SCAN+rVV10 relaxed the slabs at a cutoff of 570 eV with the Γ point. rev-vdW-DF2, RPBE-D3, HSE06-D3 and ωB97M-V are self-consistent single points on those structures, at 510 eV (570 for ωB97M-V). D3 is the dftd3 library's, with zero damping for RPBE and Becke–Johnson damping for HSE06. The free adsorbate is in a box, at Γ, relaxed from a conformer that the learned potential OrbMol chose. The DFT code's cutoffs are the middle of a smooth edge, and its single points have its search for lower electronic states. The slab's runs have no spin, and that with the adsorbate was tested for a magnetic state.", "slab": "The slab was cut from the bulk crystal, with 6 planes, of which the lowest 2 are held. Its back is bare and relaxed. Its cell has 48 Ga and 72 O, and one adsorbate on one side, which is 0.73 per nm².", "search": "The learned potential PET-MAD with D3 proposed poses from 80 starts and 48 further moves, and a second search proposed other sites for a product. DFT took a few steps in 12 trials, and went on to relax 5. The search was for the whole molecule, and didn't look for its reactions, whose products may lie much lower. Starts were put in contact, so a barrier may lie between the gas and a structure here.", "known_errors": "Against 25 measured energies of small molecules on bare MgO, TiO₂ and ZnO, r²SCAN+rVV10 passed our check. It missed them by 0.12 eV on average (20% of their mean), always binding too strongly, and changes between like cases by 0.08 eV (23%). The other methods' errors in the energies were 9% in rev-vdW-DF2, 17% in RPBE-D3, 24% in HSE06-D3 and 19% in ωB97M-V. None of those adsorbates had S, so this case counts as unchecked. In 76 adsorptions of molecules on silicon and, less often, its oxide and nitride, mostly weak ones, the mean differences from our values corrected to CCSD(T) were 8% (0.05 eV) for r²SCAN+rVV10, 10% for rev-vdW-DF2, 12% for ωB97M-V, 15% for RPBE-D3 and 17% for HSE06-D3. In 70 random cases, two searches that were at least as thorough as this one differed by over 0.05 eV in five (by up to 1.2 eV, or about 50%), and in a sixth only one of them found a minimum with the molecule whole. So a lower structure is missed in a few per cent or more. In 25 cases, 1.3 to 2 times the area moved the energy by 0.02 eV on average (1%), and 0.19 at most. In 27 cases on nine crystalline faces, a slab half as thick again moved it by 0.01 eV on average (1%) and 0.08 at most, but on rutile TiO₂(110) the thickness moved it by up to 0.3 eV (12%).", "notes": ["The energies here count from a higher, metastable form."], "adsorption_energy_eV": {"r²SCAN+rVV10": -1.7, "rev-vdW-DF2": -1.49, "RPBE-D3": -1.4, "HSE06-D3": -1.68, "ωB97M-V": -1.6}, "agreement": "The 5 functionals agree on the sign. They span 0.30 eV, or 18% of r²SCAN+rVV10's value.", "lower_product_from_another_start": {"about": "So in r²SCAN+rVV10 the whole adsorbate is at best metastable. The barrier to this wasn't calculated and may be high, and other products may lie lower.", "binding": "It is split into C2H5S (bonded to the surface's Ga) and H (bonded to the surface's O). Within the adsorbate 1 S–H bond opened. Within the slab 1 Ga–O bond formed.", "energy_from_the_same_zero_eV": {"r²SCAN+rVV10": -2.98, "rev-vdW-DF2": -2.67, "RPBE-D3": -2.56, "HSE06-D3": -3.06, "ωB97M-V": -2.95}}, "log10_of_the_desorption_rate_per_s": {"about": "Only an estimate, which takes the binding energy for the barrier. Its prefactor of 1e16 per second is assumed, and could be off by two or three powers of ten. Each 0.1 eV of error in the energy is about another, and r²SCAN+rVV10 mostly binds too strongly, so the true rate is probably higher, and may lie outside the range. A reaction may come first.", "150 °C": {"r²SCAN+rVV10": -4, "range_over_the_functionals": [-4, -1]}, "300 °C": {"r²SCAN+rVV10": 1, "range_over_the_functionals": [1, 4]}}, "in_r²SCAN+rVV10": {"geometry": {"about": "A bond here is a distance within 0.4 Å of the sum of two covalent radii, or 0.3 Å with H.", "binding": "Its S is bonded to 1 Ga of the surface. It donates 1 hydrogen bond.", "bonds_to_the_surface": {"adsorbate S (which had bonds to 1 C and 1 H) to surface Ga (which had bonds to 3 O)": {"ang": [2.38], "bond_index_ICOBI": [0.63]}}, "hydrogen_bonds_ang": [{"adsorbate S–H···O": 1.78}], "height_of_its_lowest_S_over_the_outermost_O_ang": 1.89, "its_most_changed_bonds_free_and_adsorbed_ang": {"S–H": [[1.343, 1.379]], "S–C": [[1.822, 1.834]]}, "angles_free_and_adsorbed_deg": {"at its bonded S": [[96.6], [100.0]]}, "largest_move_in_the_slab_but_for_H_ang": {"Ga": 0.41}, "shortest_distance_to_its_periodic_images_ang": 8.07}, "parts_of_the_energy_eV": {"straining_the_slab": 0.45, "straining_the_adsorbate": 0.1, "joining_the_two_in_those_shapes": -2.25}, "rVV10's_term_within_the_whole_eV": -0.32, "bader_charges_e": {"net_on_the_adsorbate's_atoms": 0.2, "at_its_closest_bonds_before_and_after": {"adsorbate S (which had bonds to 1 C and 1 H)": [0.0, -0.15], "surface Ga (which had bonds to 3 O)": [1.85, 1.82]}}, "dipole_of_the_free_adsorbate_debye": 1.72, "shift_of_the_vacuum_level_on_adsorption_eV": -0.79, "structure": {"about": "In Å, from the slab's nearest atom, with z along the outward normal.", "cell_ang": [[11.595, 0.0, 0.0], [-2.913, 11.854, 0.0], [0.0, 0.0, 29.0]], "adsorbate": ["C 1.41 -2.35 2.10", "C 0.09 -2.82 2.67", "S -1.36 -2.19 1.75", "H 2.24 -2.71 2.72", "H 1.59 -2.79 1.11", "H 1.48 -1.26 2.09", "H 0.01 -3.90 2.65", "H -0.05 -2.48 3.70", "H -0.81 -1.06 1.17"], "nearest_atoms_of_the_slab": ["O 0.00 0.00 0.00", "O 2.71 -4.31 -0.15", "O -2.67 -0.42 -0.15", "Ga -1.45 -3.52 -0.22", "Ga 1.51 -0.86 -0.48", "O 0.05 -4.61 -0.21", "O 1.33 -2.25 -1.67", "O 3.14 -0.39 -0.14", "Ga -1.62 -0.47 -1.69", "Ga 1.53 -4.22 -1.59", "O -1.35 -2.38 -1.70", "O -2.99 -4.38 -0.18", "Ga 4.34 -3.87 -0.55", "Ga 0.03 1.80 -0.51", "Ga -4.31 -0.89 -0.52"]}}, "orbital_levels_from_the_vacuum_eV": {"about": "A thin slab's edges differ from a thick crystal's, and may be those of either face. An empty level within 1.2 eV of the vacuum is left out.", "r²SCAN+rVV10": {"clean_slab_over_the_whole_zone": {"highest_filled": -6.41, "lowest_empty": -4.49}, "free_adsorbate": {"highest_filled": -5.78}, "with_the_adsorbate_on_the_mesh": {"highest_filled": -5.62, "lowest_empty": -3.65, "shares_of_those_on_the_adsorbate": [0.0, 0.01]}}, "HSE06": {"clean_slab_over_the_whole_zone": {"highest_filled": -7.19, "lowest_empty": -4.08}, "free_adsorbate": {"highest_filled": -6.4}, "with_the_adsorbate_on_the_mesh": {"highest_filled": -6.42, "lowest_empty": -3.26, "shares_of_those_on_the_adsorbate": [0.0, 0.01]}}}, "runs_below": "They are those on the slab with its adsorbate, and any that ran out of memory. The references' had like inputs, and are left out with their warnings. The first steps were stopped after six on purpose, which the DFT code can call a failure.", "run_times": ["search for poses with the learned potential PET-MAD-S 1.6.0 and D3 (129 atoms): 1,078 s on 16 vCPUs (AMD EPYC).", "r²SCAN+rVV10 first steps from several poses in the DFT code, 4 runs (129 atoms): 210 to 394 s each on 8 vCPUs (AMD EPYC).", "r²SCAN+rVV10 relaxation, 4 runs (129 atoms): 47 to 148 s each on 8 vCPUs (AMD EPYC).", "relaxations with a learned potential, and not DFT (129 atoms): 48 s on one shared H100.", "r²SCAN+rVV10 single point, 3 runs (129 atoms): 155 to 202 s each on 8 vCPUs (AMD EPYC).", "rev-vdW-DF2 and RPBE single points, 2 runs (129 atoms): 61 to 67 s each on 8 vCPUs (AMD EPYC).", "HSE06 single point (129 atoms): 23 s on one H100.", "ωB97M-V single point, 2 runs (129 atoms): 22 to 24 s each on one H200.", "HSE06 single point (129 atoms): 23 s on one H200."]}